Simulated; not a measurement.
{"formula": "MnGa4", "space_group": "Im-3m", "property": "sound speeds, the Debye temperature, and rough estimates of the thermal conductivity", "method": {"name": "Christoffel's equation for sound, starting from the crystal as relaxed in LAK", "program": "VASP 6.6.1", "run_in": "LAK", "by_quantity": ["Debye temperature, longitudinal speed of sound, transverse speed of sound: LAK, from the elastic constants"], "in_general": "The elastic constants, from strained cells in the ground state's own method, give the speeds and the Debye temperature. Cahill's model gives the conductivity of a glass, and Slack's formula a rough one for the crystal, with no scattering calculated and the anharmonicity guessed from Poisson's ratio. In our test on 51 measured crystals, with r²SCAN's elastic constants, Slack's was typically off by a factor of 2.6, either way. The ground state's own program gives the stresses. Our own scripts fit the elastic constants to them, and apply the published formulas."}, "structure": {"cell": {"a": 5.716}, "sites": [["Mn", "2a", 0, 0, 0], ["Ga", "8c", 0.25, 0.25, 0.25]], "relaxed_in": "LAK", "starting_structure": "a calculated one from the Materials Project"}, "values": {"longitudinal_sound_speed_of_a_polycrystal_in_km/s": 4.9, "shear_sound_speed_of_a_polycrystal_in_km/s": 3.07, "Debye_mean_of_the_sound_speeds_in_km/s": 3.38, "highest_sound_speed_in_any_direction_in_km/s": 5.04, "lowest_sound_speed_in_any_direction_in_km/s": 2.84, "acoustic_impedance_of_a_polycrystal_in_MRayl": 29.1, "Debye_temperature_from_the_elastic_constants_in_K": 379, "least_lattice_thermal_conductivity_at_300_K_by_Cahill's_model_in_W/(m_K)": 0.8, "lattice_thermal_conductivity_at_300_K_by_Slack's_formula_in_W/(m_K)": null}, "notes_on_the_results": {"notes": ["Sound, from the elastic constants by VASP's LAK: in a polycrystal 4.90 km/s lengthwise and 3.07 in shear, from a bulk modulus of 68.0 GPa, a shear modulus of 55.9 GPa and a density of 5.94 g/cm³. Its acoustic impedance is 29.1 MRayl.", "The three waves' speeds in km/s are 4.71, 3.23 and 3.23 along a. Over all directions they range from 2.84 to 5.04.", "Debye temperature: 379 K, from a mean speed of 3.38 km/s, which is over the single crystal's directions and weights the slowest waves most.", "Cahill's model gives 0.80 W/(m K) at 300 K for the conductivity that its lattice would have as a glass, which is roughly the least that it could have.", "In LAK it is a metal, whose electrons carry and scatter heat, so Slack's estimate is left out."]}, "run_times": {"this_calculation": ["The learned potential PET-OMat, finite-difference Hessian to precondition DFT's relaxation, 3 runs (10 atoms): 1 to 2 s each on 4 vCPUs (Intel Xeon), summing to 5 s.", "VASP, LAK relaxation in a fixed cell for the elastic constants, 2 runs (10 atoms, 10×10×10 k-mesh, spin-polarised, 1 step): 26 to 40 min each on 32 vCPUs.", "VASP, LAK relaxation in a fixed cell for the elastic constants (10 atoms, 10×10×10 k-mesh, spin-polarised, 1 step): 13 min on 16 vCPUs (Intel Xeon).", "Together these used 39 vCPU-hours."]}}